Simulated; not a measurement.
{"formula": "ScTa(PO4)2(SO4)", "space_group": "Cc", "property": "orbital make-up of the electronic states", "method": {"name": "r²SCAN, with Löwdin's projections of the states", "program": "our DFT code", "known_error": "In our tests on 61 crystals, our DFT code and VASP agreed within 0.05 eV on a centre and 1 point on a share nine times in ten, but another choice of orbitals often changes a share by 10 to 60% of itself, and typically moves a centre by 0.1 eV, or by 0.3 for an early metal's d and 0.7 for a metal's p."}, "notes": ["Our DFT code projects the states on free atoms' orbitals, made orthogonal by Löwdin's method, and our own script averages over energy, so counts and shares are approximate.", "A shell's centre is the mean energy of the middle 80% of its filled states, over all its element's atoms, and its marks are the means around their 10% and 90% points. Its count includes its share of the bonds, so a formally empty shell has one too.", "What a shell has below the lowest energy that is counted, as in the 2s bands of N, O and F, is left out, so its count can be short.", "Energies are from the valence-band top, and states are counted down to −12 eV. A shell may have gaps between its marks, so its centre is a mean and needn't be a level. Weight in a distant band can pull a mark far out, and the centre too.", "The shares of the highest filled and the lowest empty state are means over any states that are degenerate with them. Those within 0.3 eV can differ, since a flatter band nearby can outweigh that state.", "The rest of the states lies in shells that aren't named, such as most elements' outer s, or in no orbital, as between the atoms. Most metals' empty p shells aren't projected on, so their neighbours' counts and shares take in part of that weight.", "The d shell of Sc is wide enough to take in part of the neighbours' states, so its weight in the filled states can be too high.", "These states are calculated without spin–orbit coupling, which would split Ta 5d.", "The remaining notes are on the crystal's structure and ground state.", "In a wide-gap oxide of Ti, V, Nb, Ta, Mo or W, the gap in r²SCAN is typically 0 to 15% below the measured edge of absorption, by our tests."], "structure": {"cell": {"a": 15.18, "b": 8.751, "c": 9.067, "beta": 124.71}, "sites": [["Sc", "4a", -0.0054, 0.2489, -0.0081], ["Ta", "4a", 0.2143, 0.2593, 0.6401], ["P", "4a", 0.1087, 0.4689, 0.8177], ["P", "4a", 0.4621, 0.3881, 0.8112], ["S", "4a", 0.2474, 0.0949, 0.3266], ["O", "4a", 0.0345, 0.4352, 0.1575], ["O", "4a", 0.0551, 0.3591, 0.8687], ["O", "4a", 0.067, 0.1875, 0.4737], ["O", "4a", 0.1511, 0.1647, 0.1777], ["O", "4a", 0.1889, 0.4257, 0.4818], ["O", "4a", 0.1835, 0.3763, 0.7812], ["O", "4a", 0.256, 0.1181, 0.4972], ["O", "4a", 0.2424, 0.0745, 0.7995], ["O", "4a", 0.3404, 0.1532, 0.3374], ["O", "4a", 0.3662, 0.3038, 0.7968], ["O", "4a", 0.4594, 0.4455, 0.3478], ["O", "4a", 0.453, 0.3607, 0.6402]], "relaxed_in": "r²SCAN", "starting_structure": "a calculated one from the Materials Project"}, "values": {"filled_shells": {"Sc 3d": {"electrons_per_atom": 1.1, "centre_eV": -3.74, "lower_mark_eV": -7.3, "upper_mark_eV": -1.1}, "Ta 5d": {"electrons_per_atom": 2.4, "centre_eV": -5.11, "lower_mark_eV": -9.1, "upper_mark_eV": -2.0}, "P 3p": {"electrons_per_atom": 1.0, "centre_eV": -5.13, "lower_mark_eV": -7.2, "upper_mark_eV": -2.1}, "S 3p": {"electrons_per_atom": 1.2, "centre_eV": -7.01, "lower_mark_eV": -8.2, "upper_mark_eV": -3.8}, "O 2p": {"electrons_per_atom": 4.9, "centre_eV": -3.2, "lower_mark_eV": -7.2, "upper_mark_eV": -0.7}}, "shares_within_0.3_eV_of_the_valence_band_top_percent": {"O 2p": 97, "Sc 3d": 1, "P 3p": 1, "Ta 5d": 1, "the rest": 1}, "shares_within_0.3_eV_of_the_conduction_band_bottom_percent": {"Ta 5d": 69, "O 2p": 20, "P 3p": 3, "S 3p": 1, "Sc 3d": 1, "the rest": 6}, "shares_of_the_highest_filled_state_percent": {"O 2p": 97, "the rest": 1}, "shares_of_the_lowest_empty_state_percent": {"Ta 5d": 70, "O 2p": 18, "P 3p": 4, "Sc 3d": 1, "S 3p": 1, "the rest": 7}}, "ground_state": {"method": "r²SCAN", "program": "our DFT code", "energy_above_hull_meV_per_atom": 17, "magnetic_order": "none"}, "run_times": {"this_property": ["Our DFT code, r²SCAN single point with density of states (34 atoms, 4×4×4 k-mesh, 8×8×8 k-mesh for the density of states): 2.9 min on 16 vCPUs (AMD EPYC)."]}}